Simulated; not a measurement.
{"material": "amorphous SiO₂/largely crystalline HfO₂ with an oxide layer of 75% Al and 25% Ca", "family": "dipole layers between amorphous silica and largely crystalline hafnia", "design": {"dopant": "Ca", "codopant": "Al", "share": 75}, "added_cations_1e14_per_cm2": {"Al": 5.44, "Ca": 1.81}, "method": "Learned potentials made this structure. NEP89 quenched the two films, and PET-MAD relaxed them, and then, with every mass set to 25 u, melted the middle of the stack at 5000 K, held it at 3200 K for 4.5 ps, cooled it to 1400 K in 9 ps and then to 100 K, and relaxed it. r²SCAN at 500 eV (PAW, Γ point, dipole correction) then relaxed it for up to 12 steps, towards 0.12 eV/Å. Atoms tagged 0 stayed where the potentials put them, and those tagged 2 moved as one body. The undoped stacks' and crystalline oxides' values were calculated beforehand in the DFT code, with the same PAW files. A threshold shift is the vacuum step of a blank, which is the same stack with a layer of HfO₂, less this stack's.", "check_against_measurements": "This method missed its check: for six elements, differences between mean shifts were 0.32 V off, where 0.25 was allowed and predicting no change gives 0.44. That supports a large change's direction, and not its size. The other quantities are unchecked. Measured with Al alone, in other stacks: +40 mV for each 10¹⁴/cm² (Suarez-Segovia et al., IEEE Electron Device Letters), and +0.12 V for 0.56 nm of its oxide (Zheng et al., IEEE Transactions on Electron Devices, 2022). No measured shift was compared for Ca.", "limits": "There is no silicon channel, gate metal or fixed charge, and the layer was put at the interface by hand. The potentials have no explicit long-range electrostatics. PET-MAD's energies favour large dipoles more than r²SCAN's do, so it probably exaggerates differences between layers. The slab's free faces can set its gap. The melt's height is fixed by an assumed volume for each oxide, which the added thickness mostly repeats.", "note": "This is one small glass. Its step scatters from glass to glass by 0.6 to 1.2 V, depending on the layer, so only the mean of many is a prediction. A state's shares are as the DFT code divides it among the atoms, and another division would give other shares.", "zero_of_the_shifts": "The blank only adds HfO₂ to HfO₂, which should shift nothing, yet its vacuum step lies 0.26 ± 0.05 V from that of the stack with no layer, for an unknown cause. So the zero of these shifts is unsure by about that much, and those from the blank were mostly more negative than the measured ones. This layer's mean shift is negative from the blank and positive from the stack with no layer, so the calculation doesn't show which way it moves a threshold.", "threshold_shift_of_all_cells_V": {"mean": -0.211, "standard_error": 0.076, "cells": 126, "mean_from_the_stack_with_no_layer": 0.06}, "r2SCAN": {"vacuum_step_hafnia_less_silica_eV": -1.435, "slab_gap_eV": 4.294, "highest_filled_state_shares": {"Si": 0.0, "O": 0.95, "Hf": 0.05, "Al": 0.0, "Ca": 0.0}, "lowest_empty_state_shares": {"Si": 0.0, "O": 0.39, "Hf": 0.61, "Al": 0.0, "Ca": 0.0}, "threshold_shift_V": -0.171, "largest_force_left_eV_per_angstrom": 0.113, "dopants": {"Al": {"effective_coordination_number": 3.91, "oxygen_bond_angstrom": 1.785, "share_of_its_oxygens_on_Si": 0.4, "share_of_its_oxygens_on_Hf": 0.6}, "Ca": {"effective_coordination_number": 5.8, "oxygen_bond_angstrom": 2.394, "share_of_its_oxygens_on_Si": 0.46, "share_of_its_oxygens_on_Hf": 0.62}}, "Si_O_Si_bridges": 43, "oxygens_on_one_Si": 10, "O_O_bonds": 0}, "structure_from_the_learned_potentials": {"cell_angstrom": [10.5, 10.5, 29.0], "elements": "Si Si O O Si O O Si O Si Si Si O O O O Si Si O O O O Si O O O O O Si O Si O O O O O Si O Si O Si O O O O O O O O O Si O Si Si Si Si O Si O O O O O Si Si O O O O O O Si O Hf O Hf O O O O O O O O O Hf O Hf Hf O O O O O O Hf Hf O Hf Hf O O O O O O Hf Hf O Hf Hf Hf O O Hf O Hf O O Hf O Hf O O Hf Hf O Hf O O O O O O Hf O O O O Hf O Hf O O Al Al O Al Al Al O O O O O O O Ca Al O O O Ca", "tags": "0110000100011010001011010101101001010110101110000001011100011110110101012221211111212112122112121111211222211121222122222222121122211122112211111111111111111111111", "positions_angstrom": [[4.136, 7.156, 6.537], [7.374, 9.823, 12.563], [8.086, 0.453, 13.534], [8.192, 3.64, 8.855], [0.783, 10.255, 6.189], [3.46, 0.611, 9.221], [5.888, 6.121, 8.755], [4.294, 6.294, 11.81], [10.328, 5.417, 8.134], [1.398, 2.364, 6.682], [1.23, 7.497, 6.108], [8.465, 5.051, 12.841], [8.612, 9.095, 11.721], [1.045, 3.868, 6.258], [2.626, 2.812, 10.27], [9.166, 0.664, 9.054], [3.33, 0.616, 7.613], [4.938, 7.411, 9.152], [7.271, 4.756, 13.889], [4.761, 0.127, 7.074], [6.397, 8.486, 17.068], [9.818, 4.545, 13.669], [5.347, 4.935, 7.733], [2.788, 6.754, 12.369], [4.253, 4.158, 8.642], [6.318, 0.105, 11.6], [7.31, 9.97, 7.29], [1.445, 6.418, 9.979], [9.306, 7.658, 11.496], [4.71, 5.647, 6.418], [8.536, 3.246, 10.383], [0.608, 2.029, 8.063], [0.932, 1.259, 5.553], [1.077, 0.624, 10.255], [3.703, 7.352, 8.096], [4.102, 4.811, 11.186], [5.804, 9.42, 7.358], [5.159, 2.435, 10.474], [0.97, 4.119, 13.504], [8.168, 1.87, 6.908], [10.494, 1.49, 9.454], [9.794, 10.191, 6.785], [1.328, 2.547, 13.587], [3.025, 0.785, 11.961], [5.47, 6.354, 12.827], [0.265, 6.257, 5.664], [1.03, 7.616, 7.737], [5.348, 8.243, 6.29], [2.071, 10.156, 7.207], [5.714, 8.797, 8.862], [7.937, 3.423, 7.282], [10.052, 2.704, 10.409], [8.584, 0.428, 7.532], [2.599, 1.182, 10.477], [4.05, 3.577, 10.143], [1.438, 6.282, 11.571], [6.418, 3.913, 7.105], [10.377, 4.962, 6.571], [2.784, 7.264, 5.68], [4.492, 7.404, 10.66], [0.311, 7.361, 12.169], [8.475, 4.531, 11.332], [6.337, 1.263, 15.508], [0.256, 6.779, 8.902], [6.113, 1.733, 11.593], [8.373, 6.66, 12.424], [2.973, 2.084, 6.984], [9.563, 7.384, 9.88], [0.846, 8.879, 5.338], [8.959, 2.088, 15.46], [8.918, 4.305, 6.327], [7.925, 0.919, 15.064], [3.58, 0.357, 23.598], [10.2, 7.355, 22.135], [6.066, 2.105, 21.835], [8.71, 5.67, 19.562], [6.063, 5.604, 21.842], [4.326, 7.771, 19.018], [9.669, 1.855, 18.208], [7.614, 3.834, 19.216], [8.088, 10.177, 16.119], [1.847, 5.985, 17.42], [0.814, 9.103, 21.842], [4.539, 3.692, 15.207], [0.812, 5.606, 21.848], [0.526, 7.3, 17.959], [3.52, 1.088, 14.852], [2.287, 2.106, 23.227], [6.112, 0.096, 17.35], [8.828, 3.854, 23.603], [8.789, 2.11, 21.639], [7.127, 10.485, 18.994], [9.691, 0.267, 20.141], [3.542, 2.112, 21.643], [4.678, 0.332, 20.034], [10.199, 3.855, 22.132], [2.574, 10.129, 16.007], [4.491, 5.328, 17.42], [2.503, 4.356, 16.526], [0.412, 0.158, 18.611], [6.064, 9.104, 21.839], [1.803, 5.04, 14.569], [9.972, 3.967, 20.048], [3.54, 9.103, 21.646], [3.578, 3.854, 23.601], [8.786, 5.604, 21.646], [2.286, 5.604, 23.231], [3.391, 9.399, 19.479], [3.191, 8.188, 15.907], [8.22, 9.053, 19.707], [2.285, 9.103, 23.23], [8.51, 8.175, 16.419], [8.828, 0.358, 23.593], [8.827, 7.355, 23.605], [7.535, 9.103, 23.227], [10.206, 7.124, 19.923], [10.203, 0.355, 22.126], [6.387, 3.854, 23.652], [3.537, 5.604, 21.645], [7.536, 2.106, 23.223], [3.577, 7.354, 23.6], [4.952, 0.356, 22.128], [6.389, 0.357, 23.653], [1.137, 3.853, 23.659], [3.724, 2.082, 19.438], [7.534, 5.604, 23.23], [9.152, 6.312, 17.625], [5.826, 3.92, 18.178], [1.14, 0.356, 23.653], [1.137, 7.357, 23.662], [6.386, 7.355, 23.655], [2.105, 0.695, 19.522], [1.691, 8.972, 18.315], [4.123, 10.138, 17.493], [4.949, 3.854, 22.127], [8.789, 9.101, 21.645], [4.783, 3.72, 19.971], [2.866, 2.962, 17.878], [0.815, 2.107, 21.839], [4.949, 7.353, 22.129], [6.928, 4.305, 16.54], [4.667, 7.326, 17.028], [7.442, 7.229, 19.671], [0.934, 0.703, 16.674], [10.331, 2.118, 16.566], [4.966, 2.09, 14.617], [5.398, 2.0, 18.014], [8.93, 2.588, 19.69], [5.929, 4.79, 15.169], [2.244, 1.012, 13.491], [0.566, 3.658, 16.413], [6.614, 8.793, 13.508], [9.518, 9.039, 18.181], [1.169, 4.762, 12.009], [1.702, 9.969, 14.226], [8.11, 7.0, 14.974], [5.632, 2.215, 13.039], [1.571, 7.521, 14.392], [6.605, 7.117, 13.942], [0.044, 7.953, 16.08], [5.566, 6.517, 15.324], [7.583, 2.198, 11.109], [8.999, 4.776, 15.849]]}, "structure_after_r2SCAN": {"cell_angstrom": [10.5, 10.5, 29.0], "elements": "Si Si O O Si O O Si O Si Si Si O O O O Si Si O O O O Si O O O O O Si O Si O O O O O Si O Si O Si O O O O O O O O O Si O Si Si Si Si O Si O O O O O Si Si O O O O O O Si O Hf O Hf O O O O O O O O O Hf O Hf Hf O O O O O O Hf Hf O Hf Hf O O O O O O Hf Hf O Hf Hf Hf O O Hf O Hf O O Hf O Hf O O Hf Hf O Hf O O O O O O Hf O O O O Hf O Hf O O Al Al O Al Al Al O O O O O O O Ca Al O O O Ca", "tags": "0110000100011010001011010101101001010110101110000001011100011110110101012221211111212112122112121111211222211121222122222222121122211122112211111111111111111111111", "positions_angstrom": [[4.136, 7.156, 6.537], [7.462, 9.939, 12.532], [8.171, 0.588, 13.484], [8.192, 3.64, 8.855], [0.783, 10.255, 6.189], [3.46, 0.611, 9.221], [5.888, 6.121, 8.755], [4.331, 6.317, 11.816], [10.328, 5.417, 8.134], [1.398, 2.364, 6.682], [1.23, 7.497, 6.108], [8.543, 5.147, 12.809], [8.702, 9.194, 11.705], [1.045, 3.868, 6.258], [2.647, 2.826, 10.275], [9.166, 0.664, 9.054], [3.33, 0.616, 7.613], [4.938, 7.411, 9.152], [7.351, 4.867, 13.86], [4.761, 0.127, 7.074], [6.537, 8.661, 17.047], [9.898, 4.674, 13.651], [5.347, 4.935, 7.733], [2.822, 6.8, 12.345], [4.253, 4.158, 8.642], [6.403, 0.2, 11.562], [7.31, 9.97, 7.29], [1.46, 6.448, 9.96], [9.349, 7.736, 11.473], [4.71, 5.647, 6.418], [8.591, 3.318, 10.383], [0.608, 2.029, 8.063], [0.932, 1.259, 5.553], [1.086, 0.63, 10.252], [3.703, 7.352, 8.096], [4.144, 4.828, 11.197], [5.804, 9.42, 7.358], [5.198, 2.466, 10.435], [1.04, 4.219, 13.491], [8.168, 1.87, 6.908], [10.498, 1.488, 9.449], [9.794, 10.191, 6.785], [1.382, 2.643, 13.596], [3.043, 0.829, 11.962], [5.517, 6.418, 12.826], [0.265, 6.257, 5.664], [1.03, 7.616, 7.737], [5.348, 8.243, 6.29], [2.071, 10.156, 7.207], [5.714, 8.797, 8.862], [7.937, 3.423, 7.282], [10.081, 2.716, 10.396], [8.584, 0.428, 7.532], [2.606, 1.196, 10.475], [4.067, 3.594, 10.146], [1.471, 6.331, 11.55], [6.418, 3.913, 7.105], [10.377, 4.962, 6.571], [2.784, 7.264, 5.68], [4.514, 7.42, 10.662], [0.348, 7.418, 12.143], [8.615, 4.642, 11.293], [6.445, 1.458, 15.45], [0.256, 6.779, 8.902], [6.149, 1.819, 11.581], [8.389, 6.76, 12.396], [2.973, 2.084, 6.984], [9.574, 7.416, 9.865], [0.846, 8.879, 5.338], [9.064, 2.261, 15.389], [8.918, 4.305, 6.327], [8.024, 1.096, 15.004], [3.72, 0.586, 23.532], [10.34, 7.584, 22.068], [6.206, 2.334, 21.768], [8.853, 5.897, 19.504], [6.204, 5.833, 21.775], [4.439, 7.984, 18.969], [9.781, 2.081, 18.152], [7.745, 4.053, 19.165], [8.188, 10.359, 16.058], [1.961, 6.18, 17.364], [0.955, 9.332, 21.776], [4.619, 3.849, 15.192], [0.953, 5.835, 21.781], [0.654, 7.514, 17.876], [3.595, 1.22, 14.858], [2.427, 2.335, 23.16], [6.238, 0.295, 17.294], [8.969, 4.083, 23.537], [8.93, 2.339, 21.572], [7.27, 10.701, 18.919], [9.824, 0.476, 20.073], [3.682, 2.341, 21.576], [4.799, 0.548, 19.962], [10.34, 4.084, 22.065], [2.664, 10.248, 16.025], [4.622, 5.519, 17.381], [2.594, 4.542, 16.479], [0.526, 0.369, 18.536], [6.205, 9.333, 21.773], [1.903, 5.161, 14.509], [10.12, 4.194, 19.979], [3.681, 9.332, 21.579], [3.718, 4.084, 23.534], [8.927, 5.833, 21.58], [2.426, 5.833, 23.165], [3.514, 9.613, 19.421], [3.323, 8.327, 15.863], [8.36, 9.274, 19.642], [2.426, 9.332, 23.163], [8.608, 8.351, 16.353], [8.969, 0.586, 23.527], [8.967, 7.584, 23.538], [7.675, 9.332, 23.161], [10.352, 7.349, 19.854], [10.343, 0.584, 22.06], [6.528, 4.083, 23.586], [3.678, 5.833, 21.578], [7.677, 2.335, 23.157], [3.717, 7.583, 23.533], [5.093, 0.584, 22.062], [6.53, 0.586, 23.586], [1.278, 4.082, 23.592], [3.828, 2.294, 19.388], [7.675, 5.832, 23.163], [9.272, 6.528, 17.566], [5.947, 4.101, 18.136], [1.28, 0.585, 23.586], [1.277, 7.586, 23.596], [6.527, 7.584, 23.589], [2.222, 0.884, 19.466], [1.835, 9.212, 18.165], [4.259, 10.32, 17.431], [5.089, 4.084, 22.061], [8.929, 9.33, 21.578], [4.913, 3.925, 19.912], [2.963, 3.173, 17.837], [0.955, 2.336, 21.773], [5.09, 7.582, 22.062], [7.038, 4.48, 16.5], [4.8, 7.504, 16.986], [7.585, 7.447, 19.633], [1.04, 0.924, 16.62], [10.43, 2.316, 16.503], [5.021, 2.237, 14.608], [5.499, 2.19, 17.948], [9.065, 2.828, 19.625], [6.013, 4.942, 15.149], [2.315, 1.118, 13.507], [0.652, 3.861, 16.37], [6.7, 8.909, 13.47], [9.648, 9.248, 18.106], [1.222, 4.809, 11.974], [1.795, 10.076, 14.241], [8.219, 7.153, 14.931], [5.623, 2.305, 13.006], [1.683, 7.704, 14.323], [6.71, 7.228, 13.877], [0.162, 8.136, 16.007], [5.697, 6.678, 15.293], [7.62, 2.341, 11.176], [9.094, 4.966, 15.818]]}, "run_times": ["melt and quench of 2 cells with the learned potential PET-MAD, 64 runs (163 atoms): 1,989 to 5,285 s each on 4 vCPUs (AMD EPYC, Intel Xeon).", "r²SCAN relaxation, 127 runs (163 atoms): 100 to 832 s each on 16 vCPUs (AMD EPYC, Intel Xeon).", "HSE06 single point, 4 runs (163 atoms): 403 to 799 s each on 16 vCPUs (AMD EPYC, Intel Xeon)."]}